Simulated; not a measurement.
{"formula": "TlCr3V2S8", "space_group": "Cm", "property": "magnetic ground state among collinear orders", "method": {"name": "r²SCAN", "program": "dft", "known_error": "On insulators without a U in our tests, it told rightly whether a magnet has a net moment or is an antiferromagnet in 124 of 135, missed measured ordered moments by 0.4 μB on average, and gave an order to 9 of 22 that really have none. Its competing phases and elements may have used any of our builds. Put on one zero, their energies agreed within 0.13 meV per atom in nine of ten, but about one magnetic run in fifty ended in another state."}, "notes": ["The moments are spins alone, and a site's is that within a sphere whose radius is about 0.4 of its atom's shortest bond.", "A label such as Cr1 counts that element's sites, in the structure's order.", "The values with spin–orbit coupling rest on a further run, with no atom moved and the spins started along c. All the others leave it out."], "caution": "Some of these results are doubtful; see the notes after them.", "values": {"magnetic_order": "antiferromagnetic", "kind_of_order_is_decided_in_this_method": true, "net_moment_μB_per_formula_unit": 0.0, "site_moments_μB": {"Cr1": [2.63, -2.63], "Cr2": [2.73, -2.73], "Cr3": [2.69, -2.69], "V1": [1.58, -1.58], "V2": [1.7, -1.7], "S3": [0.09, -0.09], "S4": [0.08, -0.08], "S6": [0.1, -0.1], "S8": [0.05, -0.05]}, "with_spin_orbit": {"sizes_of_spin_moments_μB": {"Cr": 2.68, "V": {"from": 1.58, "to": 1.7}}}, "without_it_on_the_same_k_points": {"sizes_of_spin_moments_μB": {"Cr": 2.68, "V": {"from": 1.58, "to": 1.7}}}, "list_of_orders": [{"order": "the ground state's order (spins opposed in all of the Cr1–Cr2 pairs at 3.03 Å, all of the Cr3–V2 pairs at 3.11 Å, all of the Cr1–V1 pairs at 3.51 Å, all of the Cr1–V2 pairs at 3.77 Å, none of the Cr2–V1 pairs at 4.47 Å, all of the Cr1–Cr2 pairs at 4.62 Å and all of the Cr3–V2 pairs at 4.68 Å)", "energy_meV_per_magnetic_atom": -10.3}, {"order": "spins opposed in all of the Cr1–Cr2 pairs at 3.03 Å, all of the Cr3–V2 pairs at 3.11 Å, none of the Cr1–V1 pairs at 3.51 Å, all of the Cr1–V2 pairs at 3.77 Å, all of the Cr2–V1 pairs at 4.47 Å, all of the Cr1–Cr2 pairs at 4.62 Å and all of the Cr3–V2 pairs at 4.68 Å", "energy_meV_per_magnetic_atom": -8.3}, {"order": "spins opposed in all of the Cr1–Cr2 pairs at 3.03 Å, all of the Cr3–V2 pairs at 3.11 Å, all of the Cr1–V1 pairs at 3.51 Å, none of the Cr1–V2 pairs at 3.77 Å, none of the Cr2–V1 pairs at 4.47 Å, all of the Cr1–Cr2 pairs at 4.62 Å and all of the Cr3–V2 pairs at 4.68 Å", "energy_meV_per_magnetic_atom": -4.9}, {"order": "Cr opposed to V (spins opposed in none of the Cr1–Cr2 pairs at 3.03 Å, all of the Cr3–V2 pairs at 3.11 Å, all of the Cr1–V1 pairs at 3.51 Å, all of the Cr1–V2 pairs at 3.77 Å, all of the Cr2–V1 pairs at 4.47 Å, none of the Cr1–Cr2 pairs at 4.62 Å and all of the Cr3–V2 pairs at 4.68 Å)", "energy_meV_per_magnetic_atom": -1.7}, {"order": "parallel spins", "energy_meV_per_magnetic_atom": 0}]}, "structure": {"cell": {"a": 17.643, "b": 3.491, "c": 8.683, "beta": 104.26}, "sites": [["Tl", "2a", 0, 0, 0], ["Cr", "2a", 0.1467, 0, 0.4681], ["Cr", "2a", 0.1925, 0, 0.8179], ["Cr", "2a", 0.7816, 0, 0.1534], ["V", "2a", 0.4809, 0, 0.4911], ["V", "2a", 0.8386, 0, 0.508], ["S", "2a", 0.0618, 0, 0.6405], ["S", "2a", 0.251, 0, 0.3319], ["S", "2a", 0.3162, 0, -0.0008], ["S", "2a", 0.4032, 0, 0.6739], ["S", "2a", 0.5747, 0, 0.3188], ["S", "2a", 0.6577, 0, 0.9722], ["S", "2a", 0.7277, 0, 0.6412], ["S", "2a", 0.914, 0, 0.3222]], "relaxed_in": "r²SCAN", "starting_structure": "a calculated one from the Materials Project"}, "ground_state": {"method": "r²SCAN", "program": "dft", "energy_above_hull_meV_per_atom": 0}, "notes_on_the_results": {"notes": ["By their coarse meshes of k-points, the list's energies can be several meV off.", "Spins are opposed in all of the Cr1–Cr2 pairs at 2.94 Å and in all of the Cr3–V2 pairs at 2.99 Å.", "This is the lowest state found from 45 collinear starts. The list's distances and energies, per Cr or V atom, are from rougher runs with fewer k-points, on the structure relaxed from parallel spins. With the two compared states relaxed and with the full k-points, this state lies 19.0 meV per Cr or V atom below parallel spins. The list leaves out further states, from −4.4 up.", "Without a U, the gap in r²SCAN of a compound with moments on an open d shell can be several times too narrow."]}}